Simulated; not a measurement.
{"formula": "Sr2Mn2O5", "space_group": "Pbam", "property": "surface energy and band edges", "of": {"face": "(1 1 0)", "termination": "MnO, with Sr at 0.21 Å beneath it as cut"}, "method": {"name": "r²SCAN+U (U = 1.7 eV on Mn) on a slab, with HSE06 for the band edges that are marked so", "program": "dft", "known_error": "Magnets with a gap are untested, and on ten faces of other crystals ionisation energies were on average 0.8 eV too low in r²SCAN and 0.4 eV off in HSE06, and up to 1.7 and 1.1 too low. No slab in those tests had a U."}, "notes": ["The slab was started in the crystal's magnetic order, and no other was tried at the face.", "The band edges are the crystal's own, and leave out the face's states in the gap.", "The moments are sizes, for each element's outermost atoms, however deep those lie. Each is within a sphere whose radius is about 0.4 of its atom's shortest bond, so a change in that bond at the face changes the value by that alone.", "The cut breaks 21.7 Sr–O (2.58 to 2.80 Å) and 4.3 Mn–O (1.88 Å) bonds per nm², for the two new faces together.", "In the slab's middle, the orbitals that have a U started from the crystal's own filling. Near its faces they went on from a thinner slab's, which had started from that too. The free atoms were slightly shaken. The outer ions' other fillings weren't searched, and one may lie lower.", "The slab is bare and stoichiometric. A learned potential (PET-OMat) chose its cut and starting positions, from which r²SCAN+U relaxed it, with its middle held. A reconstruction may have been missed.", "The remaining notes are on the crystal's structure and ground state.", "In our tests on oxides, the gap in r²SCAN with a U missed measured ones by 0.5 eV on average, and was about as often too wide as too narrow.", "r²SCAN+U can choose the wrong magnetic order, or give one to a crystal that really has none."], "caution": "Some of these results are doubtful; see the notes after them.", "values": {"surface_energy_J_per_m2": 1.27, "ionisation_energy_eV": 4.48, "electron_affinity_eV": 2.52, "ionisation_energy_hse06_eV": 5.0, "electron_affinity_hse06_eV": 1.85, "gap_at_face_eV": 0.65, "filled_surface_states_above_valence_top_eV": 0.4, "empty_surface_states_below_conduction_bottom_eV": 0.91, "tensile_surface_stress_averaged_over_directions_N_per_m": 1.3, "outer_atoms_move_out_from_slab_middle_A": {"Mn": -0.09, "O": 0.06}, "moment_within_spheres_of_topmost_atoms_μB": {"Mn": 3.18}, "their_moment_within_spheres_in_the_crystal_μB": {"Mn": 3.19}}, "structure": {"cell": {"a": 5.519, "b": 10.772, "c": 3.815}, "sites": [["Sr", "4g", 0.2106, 0.1358, 0], ["Mn", "4h", 0.237, 0.3792, 0.5], ["O", "2b", 0, 0, 0.5], ["O", "4g", 0.2112, 0.3961, 0], ["O", "4h", 0.0318, 0.7275, 0.5]], "relaxed_in": "r²SCAN+U (U = 1.7 eV on Mn)", "starting_structure": "a measured one from the Crystallography Open Database", "slab": {"atoms": 180, "thickness_A": 24.6, "surface_cell": {"a": 7.63, "b": 12.1, "gamma": 90.0}}}, "ground_state": {"method": "r²SCAN+U", "program": "dft", "energy_above_hull_meV_per_atom": 0, "magnetic_order": "antiferromagnetic"}, "notes_on_the_results": {"notes": ["In HSE06 the crystal and the slab may have their open shells in different states, so its band edges are less sure."]}, "run_times": {"this_property": ["The learned potential PET-OMat, first guess at the structure, which DFT may not use (36 atoms): 11 s on 4 vCPUs (AMD EPYC).", "The learned potential PET-OMat, screening and relaxations of candidate slabs, 6 runs: from 9 s (at most 96 atoms) to 7.2 min (at most 200 atoms, 8 faces) on 16 vCPUs (AMD EPYC), summing to 14 min.", "r²SCAN+U relaxation in a fixed cell, 15 runs (spin-polarised): from 72 s (36 atoms, 30 k-points, 5 steps) to 20 min (180 atoms, 6 k-points, cell with vacuum, 6 steps) on 16 vCPUs, summing to 65 min.", "r²SCAN+U single point, 20 runs (spin-polarised): from 8 s (36 atoms, 30 k-points) to 8.7 min (180 atoms, 12 k-points, cell with vacuum) on 16 vCPUs, summing to 41 min.", "r²SCAN+U single point with band energies, 5 runs (spin-polarised, cell with vacuum): from 3.1 min (108 atoms, 6 k-points, bands at 17 k-points) to 27 min (180 atoms, 12 k-points, bands at 17 k-points) on 16 vCPUs, summing to 47 min.", "r²SCAN+U single point with band energies (36 atoms, 16 k-points, bands at 1 k-point, spin-polarised): 49 s on 4 vCPUs (Intel Xeon).", "HSE06 single point with band energies (36 atoms, 16 k-points, bands at 2 k-points, spin-polarised): 98 s on 16 vCPUs (Intel Xeon).", "HSE06 single point, 2 runs (36 atoms, 6 k-points, spin-polarised, cell with vacuum): 15 to 18 min each on 16 vCPUs (AMD EPYC).", "HSE06 single point, 3 runs (spin-polarised, cell with vacuum): from 91 min (72 atoms, 6 k-points) to 4.9 h (108 atoms, 6 k-points) on 32 vCPUs, summing to 8.0 h.", "Together these used 311 vCPU-hours.", "These runs were for 5 cuts of its faces together."]}}